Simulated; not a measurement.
{"formula": "Fe8Ni", "space_group": "I4/mmm", "property": "magnetocrystalline anisotropy and orbital moments", "method": {"name": "r²SCAN with spin–orbit coupling, in the projected form, by second variation, summed by tetrahedra, without the spins' canting", "program": "dft", "known_error": "On 20 ferromagnetic metals in our tests, given their measured structures and orders, it had the measured easy direction for 16 and the anisotropy constant within a factor of two for 10, but another order can reverse its sign. r²SCAN has no unique form for spins that can tilt. On 60 random magnets with small cells, in the DFT code but with smearing, older PAW data and coarser k-meshes, the spin–orbit part in its multicollinear form, which we trust less, differed from the projected form's by a median of 21%, and had the other sign for 6."}, "notes": ["These values belong to the calculated collinear order, which may well not be the real one, and another order would have others.", "The anisotropy field is 2K/M, the magnetic hardness is √(K/μ₀M²), and the bound on the energy product is for a coercivity as large as that field.", "The anisotropy is for 0 K, and includes the dipolar energy. We haven't tested the orbital moments against measurements.", "An element's sites are numbered as they come in the structure.", "The remaining notes are on the crystal's structure and ground state.", "r²SCAN can give a metal moments that are too large, or that the real one lacks, and can choose the wrong order."], "structure": {"cell": {"a": 8.57, "c": 2.848}, "sites": [["Fe", "8h", 0.3334, 0.3334, 0], ["Fe", "8i", 0.3332, 0, 0], ["Ni", "2a", 0, 0, 0]], "relaxed_in": "r²SCAN", "starting_structure": "a calculated one from the Alexandria database"}, "values": {"anisotropy_constant_MJ_per_m3": 0.16, "anisotropy_energy_meV_per_magnetic_atom": 0.012, "easy_axis": "c", "direction_is_clear_of_the_k_point_error": true, "anisotropy_field_T": 0.16, "magnetic_hardness_parameter": 0.18, "bound_on_the_energy_product_kJ_per_m3": 299, "spin_magnetisation_T": 2.49, "orbital_moments_μB": {"spins along c": {"Fe1": 0.048, "Fe2": 0.047, "Ni": 0.063}, "spins along a": {"Fe1": 0.048, "Fe2": 0.048, "Ni": 0.063}}}, "ground_state": {"method": "r²SCAN", "program": "dft", "energy_above_hull_meV_per_atom": 0, "magnetic_order": "ferromagnetic"}, "notes_on_the_results": {"notes": ["Spin–orbit coupling is added to the collinear state by second variation. In r²SCAN the spin moments within atomic spheres are Fe1 2.89, Fe2 2.73, Ni 1.06 μB. The magnetic atoms are taken to be those of Fe1, Fe2 and Ni.", "The easy axis is c. Spins at right angles to it, along a, cost 0.0116 meV per magnetic atom more, so K = 0.160 MJ/m³, to within about 0.018 from the k-points and how they are summed.", "In meV per magnetic atom, the energy along a less that along c is made of +0.0090 from spin–orbit coupling in second variation with smearing, +0.0008 from removing the smearing and +0.0018 from the dipolar fields between the atoms (without a sample's shape). Half the change in each element's spin–orbit energy is Fe −0.0061, Ni +0.0149. That splits what two elements cause together equally between them, and would add up to the first part if second order were exact.", "Orbital moments are means over a site's atoms, projected on orthogonalised (Löwdin) atomic orbitals, in second variation, and positive where parallel to the atom's spin.", "The dipolar part is summed over the spin density of the run without spin–orbit coupling. It leaves out each atom's field on itself, taking an atom to be all the points that lie nearest to it. With touching spheres as the atoms, it would be +0.0017 meV per magnetic atom, in place of +0.0018.", "In its projected form, r²SCAN sees the spin density only along the direction that is being tested, so a tilt of the spins away from that direction has no exchange field. Symmetry lets the spins cant when they lie along some of these directions. The projected form leaves out the energy of that canting, which can exceed the whole anisotropy, and reverse its sign.", "The finest k-mesh has 3,000 points. The directions' energies are summed on it by tetrahedra, which have no smearing but converge more slowly with the k-mesh. The density, the spin and orbital moments and the elements' shares have a Gaussian smearing of 0.1 eV. The PAW data and the cutoff, of 561 eV, are the defaults of the DFT code."]}, "run_times": {"this_property": ["r²SCAN single point (9 atoms, 375 k-points, spin-polarised): 13 s on 4 vCPUs (Intel Xeon).", "NumPy and SciPy, dipolar sum over the spin density: 3 s on 4 vCPUs (Intel Xeon).", "r²SCAN single point with force-theorem magnetic anisotropy, continued from the converged state (9 atoms, 375 k-points, 3,000-point k-mesh for the non-self-consistent bands, spin-polarised): 2.4 min on 4 vCPUs (Intel Xeon).", "Together these used 11 vCPU-minutes."]}}